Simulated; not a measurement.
{"material": "amorphous Ge₂₂Sb₂₂Te₃₂Se₂₄", "nominal_atomic_percent": {"Ge": 22.0, "Sb": 22.0, "Se": 24.0, "Te": 32.0}, "how_its_cells_were_made": "A learned potential (a NEP) cooled 6 melts of about 100 atoms (starting temperature 1200 K) at 0.7 to 2.1 K/ps, under 0.3 GPa, and another, PET-MAD, annealed them. VASP, in r²SCAN+rVV10 without spin, then relaxed each glass's atoms and volume at 0 K. The melts were cooled under a load, which was chosen to bring six trial glasses near their measured densities. So fast a quench leaves more disorder than a real glass has, and the composition may really crystallise or unmix.", "cell": "Number 6 of 6. One cell's values scatter about the glass's.", "atoms_in_the_cell": {"Ge": 22, "Sb": 22, "Se": 24, "Te": 32}, "structure": {"method": "A learned potential's quench, last relaxed in r²SCAN+rVV10 by our DFT code.", "cubic_cell_side_angstrom": 14.691, "positions_angstrom": {"Ge": [[7.18, 0.04, 5.13], [0.31, 9.22, 12.72], [2.72, 4.85, 6.76], [13.51, 5.38, 2.21], [5.82, 6.38, 6.73], [9.76, 1.69, 2.21], [13.85, 11.41, 12.04], [6.5, 11.89, 6.76], [1.24, 7.43, 4.33], [4.1, 3.29, 13.55], [7.94, 13.46, 0.69], [4.25, 11.22, 3.81], [5.12, 4.94, 9.98], [14.18, 5.03, 6.78], [12.94, 1.44, 5.13], [13.87, 6.64, 10.8], [5.69, 6.77, 13.33], [12.93, 12.64, 6.63], [0.3, 12.62, 9.88], [6.26, 8.54, 5.58], [10.52, 13.88, 9.59], [11.27, 13.53, 13.65]], "Sb": [[10.07, 5.6, 8.53], [1.18, 1.28, 1.48], [3.34, 13.3, 11.68], [2.58, 0.23, 4.67], [1.05, 11.62, 1.19], [6.88, 10.21, 14.09], [6.48, 9.54, 9.94], [12.17, 8.91, 5.43], [5.11, 0.16, 8.51], [10.01, 8.68, 11.92], [11.63, 12.41, 2.72], [6.83, 6.68, 2.13], [12.49, 7.32, 8.65], [10.65, 5.5, 4.45], [2.64, 3.53, 2.59], [4.13, 12.22, 7.98], [11.93, 2.98, 11.22], [0.39, 4.52, 13.52], [13.2, 10.25, 1.49], [8.96, 2.24, 6.13], [10.5, 5.03, 14.53], [7.82, 3.5, 11.63]], "Se": [[12.08, 14.39, 1.01], [11.84, 11.16, 13.59], [4.77, 3.54, 1.12], [1.26, 5.45, 1.5], [13.69, 6.2, 4.59], [7.47, 0.55, 2.18], [4.09, 9.51, 5.68], [3.36, 3.73, 8.72], [4.85, 7.63, 0.8], [7.78, 13.74, 7.52], [2.16, 11.16, 10.74], [6.54, 12.33, 4.4], [9.64, 7.02, 6.32], [5.63, 12.8, 10.38], [1.09, 3.34, 5.93], [9.03, 14.25, 13.37], [10.53, 5.22, 11.89], [4.35, 5.39, 5.11], [7.73, 9.83, 6.99], [2.78, 12.47, 5.45], [1.16, 8.02, 10.79], [7.08, 8.93, 3.41], [12.35, 14.59, 7.92], [3.32, 14.57, 2.21]], "Te": [[8.44, 11.03, 11.78], [2.27, 0.28, 9.63], [11.51, 3.58, 6.92], [1.38, 7.11, 7.13], [12.7, 2.8, 13.99], [8.33, 3.73, 3.76], [12.93, 2.83, 2.71], [10.79, 11.37, 5.85], [9.09, 1.69, 9.77], [14.57, 10.99, 7.78], [11.69, 9.7, 9.87], [4.9, 1.45, 5.7], [13.28, 7.17, 13.34], [3.34, 5.51, 12.38], [9.09, 11.32, 1.55], [12.42, 14.49, 11.49], [8.35, 3.21, 14.37], [7.14, 4.42, 7.74], [1.97, 9.23, 0.06], [0.48, 13.14, 13.62], [8.09, 7.26, 10.36], [4.55, 7.4, 8.83], [5.58, 12.65, 14.62], [8.76, 7.45, 0.17], [14.64, 4.11, 10.56], [10.49, 0.37, 4.57], [10.75, 8.18, 3.09], [1.9, 1.85, 13.47], [14.6, 9.89, 4.13], [4.81, 9.15, 12.26], [5.62, 1.72, 12.15], [14.01, 13.63, 4.38]]}}, "density": {"method": "The volume that VASP's r²SCAN+rVV10 gave after the learned potential's quench.", "known_error": "It was about 4% under the measured density in 32 chalcogenide glasses and films.", "g_per_cm3": 5.37}, "thermal_conductivity": {"method": "Calculated by the harmonic theory of Allen and Feldman, in r²SCAN+rVV10 without spin, by our plane-wave PAW DFT code. That relaxed the cell's atoms again at its volume, to 0.003 eV/Å, and found its force constants by perturbation theory, at 300 eV and Γ. They were interpolated to 4×4×4 wavevectors, with the long-ranged forces of the Born charges. A mode's diffusivity sums its couplings to the others by the heat flux, and we gave that sum's delta function a Gaussian's standard deviation of 0.32 meV, which is four spacings of the lower half of the modes. The modes have Bose–Einstein statistics, and the structure is frozen at every temperature. Anharmonicity, the long free paths of sound waves, any electrons' heat and a film's interfaces are left out.", "known_error": "It usually reads low, and it failed its check on changes. For about 35 chalcogenide glasses and films at room temperature, it gave a median of about 0.75 of the measured value, and 0.6 to 1.15 for eight in ten. Most bulk selenides read about 0.7, as did Ge₂Sb₂Te₅, the best-measured film, while one laboratory's films and two Te-rich glasses mostly read high. It followed the changes among bulk Ge–Ga–Se glasses, but among like tellurides it did worse than assuming none. Other temperatures are unchecked, and many such glasses soften or crystallise below 600 K.", "cautions": ["Some of these results are doubtful; see the notes after them."], "at_300_k_w_per_m_k": 0.153, "along_x_y_and_z_at_300_k_w_per_m_k": [0.147, 0.151, 0.16], "by_temperature_w_per_m_k": {"100 K": 0.142, "150 K": 0.148, "200 K": 0.151, "250 K": 0.152, "300 K": 0.153, "400 K": 0.154, "500 K": 0.154, "600 K": 0.154}, "notes_on_the_results": {"cautions": ["In this cell, some interpolated modes away from Γ are imaginary, and are left out."]}}, "dielectric_response": {"method": "Perturbation theory in r²SCAN+rVV10 by our DFT code, on one shifted k-point, with the ions' part from the harmonic modes at Γ. One soft mode can dominate that part in a cell.", "known_error": "These weren't checked against measurements, and defect levels in a quenched cell's gap can inflate them. In 99 chalcogenide cells the electronic constant was a median 6% above that of a method in VASP, and the static one 9%. In this cell, the program warned that the k-points may be too few for this response.", "electronic_dielectric_constant": 14.8, "static_dielectric_constant": 32.3, "mean_born_charges_e": {"Ge": 2.31, "Sb": 2.76, "Se": -2.09, "Te": -1.92}}, "notes_on_the_results": {"remarks": ["1 of the 6 melts showed Bragg peaks at first, and ended amorphous only when cooled again, faster."]}, "run_times": ["r²SCAN+rVV10 relaxation, perturbation theory with a field and Allen–Feldman sums in our DFT code (100 atoms): 1,152 s on 16 vCPUs (AMD EPYC)."]}